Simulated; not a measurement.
{"material": "amorphous La₃₈Al₂₄Hf₂₁Si₁₇ oxide", "family": "amorphous high-κ oxides", "design": {"base": "La", "second": "Si", "second_percent": 17, "third": "Al", "third_percent": 24, "fourth": "Hf", "fourth_percent": 21, "nitrogen": 0}, "nominal_atomic_percent": {"Al": 8.92, "Hf": 7.81, "La": 14.13, "O": 62.83, "Si": 6.32}, "method": "One cell of this glass, which learned potentials quenched from the melt and DFT then relaxed. One cell's values scatter about the glass's. Springs kept the hot anions from pairing. So fast a quench leaves more disorder than a real glass has, and the composition may really crystallise or unmix. VASP then calculated the cells in r²SCAN+rVV10 at one k-point, without spin. A cell counts as relaxed if no force is over 0.15 eV/Å. A learned potential proposes how the ions follow a strain or a field, and directions in which it slides are pinned. That can leave one cell's modulus a fifth too high. The moduli are Voigt's averages, an upper bound. Neighbours are counted within 1.32 times the cation's usual distance to its three nearest anions, and their means are over the cations. The mean bond length averages each kind of bond's median. The formation energy is from the elements' crystals and molecules, whose runs had their own cutoff and k-meshes, with no correction. The electrons' responses are plain r²SCAN's. The spectrum is of independent electrons on a finer mesh, with the empty bands raised by HSE06's shift. Tauc's line is fitted where α is 30,000 to 200,000 per cm, and no gap is given where it ends well below the cells' lowest transitions. The index is at 633 nm, from ε∞ in a finite field, with that spectrum's dispersion.", "check_against_measurements": {"summary": "Against measurements on dense films and bulk glasses of oxides and oxynitrides, this method's mean error, and its root-mean-square error in a change, were: density 1% low and 5% (45 cases); Young's modulus 18% low and 21% (29 cases); index 1% high and 3% (34 cases); dielectric constant κ 3% low and 37% (76 cases); Tauc gap 13% low and 23% (31 cases, and 1 with no value). Over amorphous materials of all sorts, they were 1% high and 2% for 50 bond lengths, and 1% high and 13% for 53 coordination numbers. No formation energy or thermal conductivity was compared.", "properties": {"density": {"bar": "met", "least_change_taken_as_resolved": "12%"}, "Young's modulus": {"bar": "missed, with an error in a change of 21% (23% among films), against a bar of 11% and 64% for predicting no change", "least_change_taken_as_resolved": "26%"}, "refractive index": {"bar": "missed, with an error in a change of 4.1% among films, against a bar of 3.5% and 19% for predicting no change", "least_change_taken_as_resolved": "7%"}, "dielectric constant κ": {"bar": "missed, with an error in a change of 37% (45% among films), against a bar of 15% and 90% for predicting no change", "least_change_taken_as_resolved": "57%"}, "Tauc gap": {"bar": "missed, with an error in a change of 23%, against a bar of 9% and 39% for predicting no change", "least_change_taken_as_resolved": "26%"}, "mean bond length": {"bar": "missed, with an error in a change of 2.7% among films, against a bar of 2% and 22% for predicting no change", "least_change_taken_as_resolved": "4%"}, "mean coordination number": {"bar": "missed, with an error in a change of 13% (15% among films), against a bar of 10% and 69% for predicting no change", "least_change_taken_as_resolved": "17%"}}}, "atoms_in_the_cell": {"Al": 9, "Hf": 8, "La": 15, "O": 64, "Si": 6}, "density_g_per_cm3": 5.718, "youngs_modulus_gpa": 82.305, "mean_coordination": 5.737, "mean_bond_length_angstrom": 2.19, "formation_energy_ev_per_atom": -3.523, "static_dielectric_constant": 17.532, "refractive_index": 1.887, "tauc_gap_ev": 6.044, "bulk_modulus_gpa": 68.536, "shear_modulus_gpa": 31.659, "electronic_dielectric_constant": 3.48, "hse06_gap_between_levels_at_gamma_ev": 5.501, "failures": [], "structure_from_the_learned_potential": {"cubic_cell_side_angstrom": 11.296, "positions_angstrom": {"Al": [[8.463, 6.168, 8.816], [8.948, 1.333, 0.681], [7.68, 9.998, 5.235], [2.016, 10.193, 6.477], [3.498, 6.128, 3.935], [9.772, 11.121, 3.136], [7.354, 10.716, 10.684], [1.166, 10.71, 1.27], [0.218, 4.007, 9.81]], "Hf": [[8.95, 11.094, 8.338], [7.601, 9.121, 2.284], [11.075, 0.797, 6.138], [3.336, 4.341, 10.427], [4.565, 9.609, 3.359], [6.107, 2.876, 10.807], [1.326, 5.873, 1.382], [8.831, 3.096, 8.081]], "La": [[4.804, 10.476, 8.671], [3.457, 1.355, 5.277], [1.349, 8.628, 3.588], [1.391, 4.369, 5.794], [6.105, 7.125, 10.968], [10.203, 8.426, 10.732], [3.509, 7.264, 7.408], [9.26, 4.465, 0.836], [0.868, 2.298, 2.606], [10.141, 8.433, 6.374], [1.243, 0.753, 9.611], [2.569, 8.522, 10.832], [4.007, 0.652, 0.864], [6.731, 1.877, 3.174], [5.097, 4.233, 7.078]], "O": [[5.823, 6.399, 6.605], [0.423, 4.912, 8.303], [7.701, 9.179, 0.168], [0.177, 4.886, 0.022], [10.501, 7.584, 4.143], [10.144, 9.611, 8.702], [1.817, 5.891, 3.354], [8.873, 9.855, 3.936], [8.37, 3.364, 3.749], [6.426, 9.369, 4.041], [7.686, 2.593, 0.819], [10.422, 1.243, 8.07], [8.876, 0.373, 10.502], [7.042, 3.17, 9.129], [8.384, 4.918, 7.618], [7.754, 1.45, 7.389], [9.866, 3.414, 9.757], [7.196, 7.37, 8.575], [4.211, 2.464, 10.35], [10.011, 6.936, 8.409], [10.434, 6.121, 1.978], [10.947, 3.843, 3.933], [7.181, 10.359, 8.968], [5.382, 4.771, 10.943], [3.123, 3.188, 6.563], [2.858, 6.166, 0.076], [2.643, 9.338, 7.824], [9.767, 8.724, 1.795], [5.35, 8.833, 7.115], [2.698, 9.987, 1.925], [6.077, 2.645, 5.496], [4.612, 8.19, 9.775], [3.628, 7.856, 3.776], [1.675, 1.024, 0.809], [5.571, 8.985, 1.68], [0.957, 7.334, 9.53], [8.415, 6.127, 10.581], [3.148, 2.901, 3.515], [1.606, 0.477, 7.183], [8.077, 7.213, 2.71], [0.544, 10.086, 11.06], [10.306, 2.26, 1.196], [1.678, 3.09, 9.862], [2.644, 3.941, 1.275], [1.105, 7.827, 1.332], [9.955, 1.278, 4.185], [0.872, 6.962, 6.842], [4.776, 0.332, 3.172], [3.351, 5.669, 5.615], [3.655, 5.224, 8.683], [4.509, 5.129, 2.923], [3.162, 10.842, 10.263], [0.425, 10.053, 5.669], [9.205, 10.707, 6.364], [9.89, 2.861, 6.134], [8.449, 0.154, 1.964], [6.924, 0.291, 5.214], [1.092, 1.834, 5.035], [0.145, 10.884, 2.675], [5.13, 0.918, 7.12], [3.058, 10.188, 5.029], [6.096, 0.568, 11.056], [7.747, 8.471, 6.228], [5.079, 2.831, 1.693]], "Si": [[6.497, 1.326, 6.372], [9.714, 2.961, 4.497], [9.73, 7.363, 2.735], [3.891, 3.76, 2.349], [6.548, 7.755, 7.1], [0.308, 6.529, 8.304]]}}, "structure_relaxed_by_dft": {"cubic_cell_side_angstrom": 11.283, "positions_angstrom": {"Al": [[8.456, 6.155, 8.805], [8.934, 1.342, 0.667], [7.681, 9.979, 5.222], [2.0, 10.174, 6.489], [3.498, 6.128, 3.941], [9.764, 11.114, 3.128], [7.349, 10.695, 10.665], [1.167, 10.701, 1.273], [0.202, 3.997, 9.811]], "Hf": [[8.945, 11.089, 8.332], [7.601, 9.128, 2.278], [11.055, 0.799, 6.132], [3.326, 4.337, 10.421], [4.568, 9.597, 3.354], [6.095, 2.87, 10.779], [1.325, 5.879, 1.385], [8.827, 3.088, 8.077]], "La": [[4.802, 10.451, 8.66], [3.443, 1.342, 5.281], [1.351, 8.63, 3.596], [1.371, 4.367, 5.781], [6.104, 7.108, 10.96], [10.194, 8.419, 10.722], [3.503, 7.254, 7.41], [9.247, 4.472, 0.861], [0.875, 2.308, 2.599], [10.127, 8.425, 6.373], [1.249, 0.751, 9.607], [2.568, 8.514, 10.812], [4.013, 0.649, 0.873], [6.729, 1.868, 3.178], [5.095, 4.218, 7.067]], "O": [[5.81, 6.383, 6.588], [0.41, 4.888, 8.292], [7.701, 9.161, 0.16], [0.177, 4.887, 0.027], [10.494, 7.582, 4.147], [10.149, 9.606, 8.684], [1.818, 5.897, 3.354], [8.867, 9.847, 3.924], [8.347, 3.374, 3.745], [6.426, 9.361, 4.028], [7.674, 2.598, 0.806], [10.411, 1.258, 8.072], [8.864, 0.377, 10.48], [7.007, 3.163, 9.085], [8.39, 4.907, 7.603], [7.752, 1.446, 7.37], [9.838, 3.404, 9.771], [7.186, 7.351, 8.557], [4.2, 2.462, 10.326], [10.001, 6.93, 8.406], [10.436, 6.128, 1.972], [10.932, 3.847, 3.918], [7.177, 10.341, 8.95], [5.38, 4.763, 10.937], [3.117, 3.184, 6.552], [2.863, 6.166, 0.078], [2.624, 9.327, 7.847], [9.766, 8.731, 1.8], [5.347, 8.823, 7.091], [2.7, 9.976, 1.92], [6.046, 2.621, 5.477], [4.614, 8.183, 9.757], [3.626, 7.856, 3.793], [1.69, 1.026, 0.815], [5.556, 9.003, 1.662], [0.973, 7.3, 9.523], [8.402, 6.111, 10.574], [3.143, 2.887, 3.511], [1.596, 0.474, 7.177], [8.067, 7.206, 2.7], [0.538, 10.09, 11.046], [10.292, 2.257, 1.2], [1.666, 3.085, 9.864], [2.641, 3.945, 1.279], [1.102, 7.836, 1.334], [9.932, 1.283, 4.174], [0.877, 6.952, 6.83], [4.769, 0.337, 3.188], [3.338, 5.667, 5.619], [3.658, 5.218, 8.677], [4.508, 5.126, 2.93], [3.169, 10.836, 10.252], [0.419, 10.037, 5.662], [9.19, 10.691, 6.353], [9.886, 2.858, 6.127], [8.436, 0.151, 1.949], [6.927, 0.28, 5.201], [1.086, 1.825, 5.017], [0.154, 10.882, 2.679], [5.122, 0.899, 7.112], [3.047, 10.163, 5.044], [6.094, 0.566, 11.038], [7.743, 8.445, 6.202], [5.074, 2.826, 1.685]], "Si": [[6.49, 1.312, 6.358], [9.697, 2.963, 4.488], [9.72, 7.361, 2.736], [3.889, 3.756, 2.352], [6.545, 7.736, 7.079], [0.308, 6.508, 8.295]]}}, "run_times": ["melt and quench on the learned potential PET-MAD-S 1.6 (with VASP's single points, to correct its pressure), 6 runs (97 to 102 atoms): 7,129 to 14,364 s each on 4 vCPUs (AMD EPYC).", "r²SCAN+rVV10 relaxation in VASP, 6 runs (97 to 102 atoms): 379 to 1,625 s each on 16 vCPUs (AMD EPYC, Intel Xeon).", "r²SCAN response to a field in VASP, 4 runs (100 to 102 atoms): 1,531 to 3,650 s each on 16 vCPUs (AMD EPYC).", "r²SCAN+rVV10 force constants in VASP, 4 runs (100 to 102 atoms): 702 to 1,624 s each on 16 vCPUs (AMD EPYC).", "r²SCAN+rVV10 elastic constants in VASP, 6 runs (97 to 102 atoms): 1,029 to 2,543 s each on 16 vCPUs (AMD EPYC, Intel Xeon).", "HSE06 levels in VASP, 4 runs (100 to 102 atoms): 310 to 385 s each on 16 vCPUs (AMD EPYC, Intel Xeon).", "r²SCAN optical spectrum in VASP, 4 runs (100 to 102 atoms): 722 to 1,377 s each on 16 vCPUs (AMD EPYC, Intel Xeon)."]}